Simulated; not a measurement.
{"formula": "CsAgUS3", "space_group": "Cmcm", "property": "electronic permittivity and Born charges", "method": {"name": "HSE06 perturbation theory, with the ions held, on the structure from r²SCAN+rVV10, in its magnetic order", "program": "dft", "known_error": "In our tests of HSE06 on 15 magnetic insulators, beside four in which it gave no value or didn't finish, the electronic permittivity was typically 6% from the measured one, and no crystal's mean error was much over 10%, except in two compounds of Eu, whose values were 20 and 51% too high."}, "notes": ["The indices and the reflectance, at normal incidence, hold well below the gap and above the vibrations, and the polarisability is by Clausius and Mossotti's relation. A single permittivity is a mean over directions, and the single index and the reflectance follow from the mean electronic permittivity. The principal indices are listed lowest first, and the birefringence is their spread.", "Tensors have x along a and y in the plane of a and b, and a Born tensor is that of the atom at its site's listed position, with a row for each direction of the field. An element's sites are numbered in the structure's order.", "The structure's stability wasn't tested in HSE06.", "The remaining notes are on the crystal's structure and ground state.", "A partly filled 5f shell has several states in r²SCAN, and a calculation can end in one that is up to 0.1 eV per atom above the lowest, with another gap and another ranking of the magnetic orders.", "The ground state's moments on uranium are the spins alone, without the orbital moments that spin–orbit coupling brings. The real moments on uranium, and their order, may be quite different, or they may vanish.", "r²SCAN puts the filled 5f levels of uranium too high and the empty ones too low, so the real gap may be much wider than r²SCAN's.", "The ground state's two gaps alone don't show whether spin–orbit coupling has inverted the bands.", "With spin–orbit coupling a gap in r²SCAN+rVV10 is usually too narrow, unless the bands are inverted, so it needn't be nearer the real one than the gap without.", "r²SCAN+rVV10 can choose the wrong magnetic order, or give one to a crystal that really has none."], "caution": "Some of these results are doubtful; see the notes after them.", "structure": {"cell": {"a": 4.098, "b": 15.137, "c": 10.534}, "sites": [["Cs", "4c", 0, 0.2593, 0.25], ["Ag", "4c", 0, 0.5461, 0.25], ["U", "4a", 0, 0, 0], ["S", "4c", 0, 0.9464, 0.25], ["S", "8f", 0, 0.3816, 0.5393]], "relaxed_in": "r²SCAN+rVV10", "starting_structure": "a measured one from the Crystallography Open Database"}, "values": {"electronic_permittivity": 5.28, "refractive_index": 2.3, "principal_refractive_indices": [1.992, 2.43, 2.444], "birefringence": 0.452, "reflectance_below_the_gap": 0.155, "electronic_polarisability_Å3_per_formula_unit": 22.9, "electronic_permittivity_tensor": [[5.9, 0, 0], [0, 3.97, 0], [0, 0, 5.97]], "born_charges_e": [{"site": "Cs", "mean": 1.45, "tensor": [[1.11, 0, 0], [0, 1.95, 0], [0, 0, 1.29]]}, {"site": "Ag", "mean": 0.36, "tensor": [[0.51, 0, 0], [0, 0.26, 0], [0, 0, 0.32]]}, {"site": "U", "mean": 4.77, "tensor": [[6.3, 0, 0], [0, 2.06, 0.16], [0, -0.05, 5.95]]}, {"site": "S1", "mean": -2.27, "tensor": [[-1.42, 0, 0], [0, -1.01, 0], [0, 0, -4.37]]}, {"site": "S2", "mean": -2.16, "tensor": [[-3.25, 0, 0], [0, -1.63, 0.13], [0, 0.35, -1.6]]}]}, "ground_state": {"method": "r²SCAN+rVV10", "program": "dft", "energy_above_hull_meV_per_atom": 0, "magnetic_order": "ferromagnetic", "kind_of_order_is_decided_in_this_method": false}, "notes_on_the_results": {"notes": ["The field's k-mesh was a little too coarse. So HSE06's response is corrected by half of the change that PBEsol+U shows from that mesh to a converged one, since HSE06's electronic permittivity changed by about that share in our tests. Uncorrected, the mean electronic permittivity is 5.23.", "Where the gap without exact exchange is narrow or closed, as it is here, HSE06's electronic permittivity can be far off.", "Spin–orbit coupling more than halves the gap in r²SCAN+rVV10, so these values, which leave it out, may be far off.", "The remaining notes are on the crystal's structure and ground state.", "The magnetic order is undecided, since the lowest states are too close to rank with confidence."]}, "run_times": {"this_property": ["HSE06 single point (12 atoms, 24 k-points, spin-polarised): 12 min on 16 vCPUs (AMD EPYC).", "HSE06 DFPT permittivity and Born charges with their ground state (12 atoms, 24 k-points, spin-polarised): 38 min on 32 vCPUs (AMD EPYC).", "PBEsol+U single point, 5 runs (12 atoms, spin-polarised): from 18 s (20 k-points, light settings) to 94 s (120 k-points) on 4 vCPUs (AMD EPYC), summing to 3.8 min.", "PBEsol+U search for the lowest filling of the orbitals, 2 runs (12 atoms, 10 k-points, spin-polarised, light settings): 13 s to 3.0 min each on 4 vCPUs (AMD EPYC).", "PBEsol+U single point with band energies, 2 runs (12 atoms, 120 k-points, spin-polarised): 21 s (bands at 65 k-points) and 25 s (bands at 25 k-points) on 16 vCPUs (AMD EPYC).", "PBEsol+U single point with band energies (12 atoms, 120 k-points, bands at 15 k-points, spin-polarised): 90 s on 4 vCPUs (AMD EPYC).", "PBEsol+U DFPT permittivity and Born charges with their ground state, 2 runs (12 atoms, spin-polarised): 96 s (24 k-points) and 7.2 min (81 k-points, 288-point k-mesh for the field's response in a reduced basis) on 16 vCPUs.", "Together these used 26 vCPU-hours."]}}